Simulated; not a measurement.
{"formula": "Mg2MnO2(BO3)", "space_group": "Pbam", "property": "band gap and magnetic moments under pressure", "method": {"name": "r²SCAN+U (U = 1.7 eV on Mn), from cells of slightly less and more volume with the shape and atoms relaxed, at 0 K", "program": "dft", "known_error": "In our tests of r²SCAN on nine mostly stiff crystals without moments, the gap's dE/d ln V was on average 1.0 eV from the measured one and its dE/dP 7 meV per GPa, though a soft crystal's error per GPa can be many times that, and those tests say nothing of a magnet's slopes."}, "notes": ["The remaining notes are on the crystal's structure and ground state.", "In our tests on oxides, the gap in r²SCAN with a U missed measured ones by 0.5 eV on average, and was about as often too wide as too narrow.", "r²SCAN+U can choose the wrong magnetic order, or give one to a crystal that really has none."], "structure": {"cell": {"a": 9.148, "b": 12.634, "c": 2.953}, "sites": [["Mg", "2a", 0, 0, 0], ["Mg", "2d", 0, 0.5, 0.5], ["Mg", "4g", 0.006, 0.2798, 0], ["Mn", "4h", 0.2424, 0.115, 0.5], ["B", "4h", 0.2198, 0.8598, 0.5], ["O", "4g", 0.1136, 0.1422, 0], ["O", "4g", 0.1184, 0.5787, 0], ["O", "4h", 0.1286, 0.3579, 0.5], ["O", "4h", 0.1411, 0.7662, 0.5], ["O", "4h", 0.1442, 0.954, 0.5]], "relaxed_in": "r²SCAN+U (U = 1.7 eV on Mn)", "starting_structure": "a guess, made by putting other elements into another crystal's structure, and relaxing or resizing it with learned potentials"}, "values": {"gap_slope_with_pressure_meV_per_GPa": 7.9, "gap_slope_with_log_volume_eV": -1.31, "least_direct_gap_slope_with_log_volume_eV": -1.31, "log_moment_slope_with_log_volume": 0.24, "hydrostatic_bulk_modulus_GPa": 166}, "ground_state": {"method": "r²SCAN+U", "program": "dft", "energy_above_hull_meV_per_atom": 0, "band_gap_eV": 1.39, "magnetic_order": "antiferromagnetic"}, "notes_on_the_results": {"notes": ["With 2% less and more volume (steps of 0.02 in ln V), and the shape and atoms relaxed, in the same magnetic order, the pressure changes by +3.46 and −3.17 GPa, which is a bulk modulus of 166 GPa. Each 1% of volume changes a by 0.29%, b by 0.34% and c by 0.37%.", "The r²SCAN+U gap changes by +24 meV when squeezed and by −28 meV when stretched, so dE/d ln V is −1.31 eV and dE/dP is 7.9 meV per GPa.", "The gap stays direct, so the least direct gap has nearly the same slope.", "The integral of the spin density's size, which is 0.46 μB per atom, changes by −0.47% when squeezed and by +0.48% when stretched, so d ln m/d ln V is 0.24."]}, "run_times": {"this_property": ["r²SCAN+U relaxation in a fixed cell, 6 runs (72 atoms, 60 k-points, spin-polarised): from 1.8 min (2 steps) to 4.0 min (5 steps) on 16 vCPUs (Intel Xeon), summing to 17 min.", "r²SCAN+U single point with band energies, 3 runs (72 atoms, 60 k-points, bands at 28 k-points, spin-polarised): 80 s to 2.3 min each on 16 vCPUs (Intel Xeon), summing to 5.0 min.", "Together these used 5.9 vCPU-hours."]}}